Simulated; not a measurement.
{"formula": "Rh2Pt3Cu3", "space_group": "Immm", "property": "magnetic ground state among collinear orders", "method": {"name": "r²SCAN", "program": "dft", "known_error": "On metals with no moment on V to Ni or in an f shell in our tests, it told rightly whether a magnet has a net moment or is an antiferromagnet in 4 of 7, gave moments to 7 of 18 that have no magnetic order, and made weak magnets' moments several times too large. Its competing phases and elements may have used any of our builds. Put on one zero, their energies agreed within 0.13 meV per atom in nine of ten, but about one magnetic run in fifty ended in another state."}, "notes": ["The moments are spins alone, and a site's is that within a sphere whose radius is about 0.4 of its atom's shortest bond.", "A label such as Pt2 counts that element's sites, in the structure's order.", "The values with spin–orbit coupling rest on a further run, with no atom moved and the spins started along c. All the others leave it out.", "The magnetic orders were compared without spin–orbit coupling, which is strong on Rh, and can change which is lowest.", "r²SCAN can give a metal moments that are too large, or that the real one lacks, and can choose the wrong order."], "caution": "Some of these results are doubtful; see the notes after them.", "structure": {"cell": {"a": 3.695, "b": 3.817, "c": 15.485}, "sites": [["Rh", "4i", 0, 0, 0.2498], ["Pt", "2a", 0, 0, 0], ["Pt", "4j", 0.5, 0, 0.3753], ["Cu", "2c", 0.5, 0.5, 0], ["Cu", "4j", 0.5, 0, 0.1238]], "relaxed_in": "r²SCAN", "starting_structure": "a calculated one from the Alexandria database"}, "values": {"magnetic_order": "antiferromagnetic", "kind_of_order_is_decided_in_this_method": true, "net_moment_μB_per_formula_unit": 0.0, "site_moments_μB": {"Rh": [0.82, -0.82], "Pt2": [0.27, -0.27], "Cu2": [0.05, -0.05]}, "with_spin_orbit": {"sizes_of_spin_moments_μB": {"Rh": 0.81, "Pt": {"from": 0.0, "to": 0.25}}}, "without_it_on_the_same_k_points": {"sizes_of_spin_moments_μB": {"Rh": 0.86, "Pt": {"from": 0.0, "to": 0.27}}}, "list_of_orders": [{"order": "the ground state's order (spins opposed in none of the Rh–Rh pairs at 2.66 Å, none at 3.70 Å and all at 7.73 Å)", "energy_meV_per_magnetic_atom": -10.3}, {"order": "parallel spins", "energy_meV_per_magnetic_atom": 0}, {"order": "spins opposed in 1/4 of the Rh–Rh pairs at 2.66 Å, half at 3.70 Å and all at 7.73 Å (0.5 μB on Rh)", "energy_meV_per_magnetic_atom": 45}, {"order": "spins opposed in half of the Rh–Rh pairs at 2.66 Å, none at 3.70 Å and none at 7.73 Å (0.4 μB on Rh)", "energy_meV_per_magnetic_atom": 47}]}, "ground_state": {"method": "r²SCAN", "program": "dft", "energy_above_hull_meV_per_atom": 65}, "notes_on_the_results": {"notes": ["By their coarse meshes of k-points, the list's energies can be several meV off.", "Spins are parallel out to 7.63 Å, and opposed in all of the Rh–Rh pairs at 7.74 Å and in none at 7.97 Å. The spins form alternating (001) layers, 7.7 Å apart.", "This is the lowest state found from 12 collinear starts. The list's distances and energies, per Rh, are from rougher runs with fewer k-points, on the structure relaxed from parallel spins. With the two compared states relaxed and with the full k-points, this state lies 6.5 meV per Rh below parallel spins. The list leaves out further states, from +52 up."]}}